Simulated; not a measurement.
{"formula": "Ac3Ta2O2N5", "space_group": "I4/mmm", "property": "refractive index and optical absorption", "method": {"name": "r²SCAN by independent particles, moved to HSE06's gap, without excitons, local fields, phonons or spin–orbit coupling", "program": "dft", "known_error": "In our tests on 54 crystals with direct gaps over 1.2 eV, it missed the refractive index measured below the gap by 3% on average, while Abbe numbers were about a quarter too high, and absorption near the edge was often only half the measured."}, "notes": ["The onsets share the error of HSE06's gap. In our tests on 150 semiconductors to which it gave 1 to 4 eV, HSE06 missed the measured gap by 0.3 eV on average, and was up to about 1 eV too narrow in ionic ones.", "Coordinates of k are in the reciprocal axes of the conventional cell."], "caution": "Some of these results are doubtful; see the notes after them.", "values": {"refractive_index_at_long_wavelengths": 2.83, "electronic_permittivity": 8.01, "refractive_index_at_589_nm": 2.92, "refractive_index_at_589_nm_by_polarisation": {"across c": 3.01, "along c": 2.75}, "birefringence_at_long_wavelengths": 0.353, "birefringence_at_589_nm": 0.261, "abbe_number": null, "onset_of_direct_absorption_at_1_per_μm_eV": 1.5, "onset_above_band_gap_eV": 0.22, "onset_of_direct_absorption_at_10_per_μm_eV": 2.58, "direct_absorption_at_589_nm_per_μm": 7.9, "efficiency_of_an_ideal_solar_cell_0.5_μm_thick_by_direct_absorption_percent": 26.0}, "structure": {"cell": {"a": 4.109, "c": 21.332}, "sites": [["Ac", "2a", 0, 0, 0], ["Ac", "4e", 0, 0, 0.1813], ["Ta", "4e", 0, 0, 0.4064], ["O", "4e", 0, 0, 0.2995], ["N", "2b", 0, 0, 0.5], ["N", "8g", 0, 0.5, 0.1014]], "relaxed_in": "r²SCAN", "starting_structure": "a calculated one from the Alexandria database"}, "ground_state": {"method": "r²SCAN", "program": "dft", "energy_above_hull_meV_per_atom": 0, "magnetic_order": "none"}, "notes_on_the_results": {"notes": ["Every transition is moved up by 0.55 eV, which makes the least direct gap 1.50 eV, as in HSE06. The band gap in HSE06 is 1.28 eV, and without phonons nothing is absorbed between the two.", "The transition across r²SCAN's least direct gap, at the zone-boundary point k = (0, 0, 1), is allowed: its Kane energy 2|p|²/m is 3.46 eV, as a mean over polarisations (5.2 across c and 0.00 along c). That is summed over the 2 transitions within about 0.03 eV of the lowest.", "Some polarisation reaches 1 per μm at 1.50 eV, and at 2.89 eV all of them do, a spread of 1.39 eV. By axis, it is first reached at 1.50 eV across c and 2.89 eV along c.", "Up to 9 eV, the mean ε₂, smoothed by 0.1 eV, has peaks of 2.6 at 1.9 eV, 9.7 at 5.5 eV and 7.0 at 8.2 eV.", "Light of 589 nm lies above the direct gap, so the index there is the real part of a complex one, which we haven't tested and which can change fast with the wavelength. The mean index doesn't rise from 656 nm to 486, where it is 3.03 and 2.99, so it has no Abbe number.", "Sunlight (AM1.5G) offers 36.3 mA/cm² above the band gap of 1.28 eV, of which a film 500 nm thick on a mirror, with no reflection at its front, absorbs 28.8 by direct transitions. With only the radiative loss of a perfect absorber with that gap, a film's efficiency would be 26.0%.", "Spin–orbit coupling, which is left out, narrows the least direct gap by 0.17 eV, and may move the onsets by as much. The absorption at 589 nm could then be much stronger.", "The remaining notes are on the crystal's structure and ground state.", "At its size, the gap in r²SCAN is typically 20 to 40% too narrow, by our tests, and can be under half the real one."]}, "run_times": {"this_property": ["HSE06 single point with band energies (12 atoms, 147 k-points, bands at 5 k-points): 30 s on 32 vCPUs (Intel Xeon).", "HSE06 single point (12 atoms, 147 k-points): 46 s on 16 vCPUs (Intel Xeon).", "r²SCAN single point with independent-particle optics, 2 runs (12 atoms, 243 k-points): 14 s (1 k-point for the optics, 63 empty bands) and 4.0 min (85 empty bands, k·p interpolation between the k-points) on 4 vCPUs.", "Together these used 45 vCPU-minutes."]}}